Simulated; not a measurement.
{"formula": "Sc2Ni2Ge", "space_group": "C2/c", "property": "electric field gradients and quadrupole couplings", "method": {"name": "r²SCAN", "program": "our DFT code", "known_error": "In our tests on 74 crystals, 83 quadrupole couplings of various elements lay typically 10% from the measured ones, and within 25% four times in five, though small ones can be far off."}, "notes": ["The gradients are for atoms at rest. Vzz is the tensor's principal value of largest size. A coupling is the size of eQVzz/h, for the isotope's tabulated quadrupole moment Q (Stone, IAEA, INDC(NDS)-0833, 2021).", "The gradient at Ni is less sure than the known error says. In our repeats of gradients over 0.3 × 10²¹ V/m² that passed our other checks, our DFT code's and VASP's sizes differed by over a quarter at 17 of 48 sites of Ni and 12 of 44 of Ir, against 4% of all others."], "caution": "Some of these results are doubtful; see the notes after them.", "values": {"sites": {"Sc": {"Vzz_1e21_V_per_m2": 2.29, "asymmetry": 0.63, "Vzz_axis": "at 68° to its shortest bond (to Ni)", "isotope": "45Sc", "quadrupole_coupling_size_MHz": 12.2, "highest_NQR_line_MHz": 2.5}, "Ni": {"Vzz_1e21_V_per_m2": 4.55, "asymmetry": 0.2, "isotope": "61Ni", "quadrupole_coupling_size_MHz": 17.8, "highest_NQR_line_MHz": 8.97}, "Ge": {"Vzz_1e21_V_per_m2": -3.41, "asymmetry": 0.1, "isotope": "73Ge", "quadrupole_coupling_size_MHz": 16.2, "highest_NQR_line_MHz": 2.69}}}, "structure": {"cell": {"a": 8.767, "b": 5.07, "c": 7.252, "beta": 104.62}, "sites": [["Sc", "8f", 0.1511, 0.1461, 0.1505], ["Ni", "8f", 0.1332, 0.3651, 0.4974], ["Ge", "4e", 0, 0.6667, 0.25]], "relaxed_in": "r²SCAN", "starting_structure": "a calculated one from the Alexandria database"}, "ground_state": {"method": "r²SCAN", "program": "our DFT code", "energy_above_hull_meV_per_atom": 45, "magnetic_order": "none"}, "notes_on_the_results": {"notes": ["At Ni and Ge, a coarser mesh of k-points may change the gradient by up to a quarter, or by 0.04 × 10²¹ V/m² where it is small."]}, "run_times": {"this_property": ["Our DFT code, r²SCAN single point with electric field gradients, 2 runs (10 atoms): 30 s (1,280 k-points) and 47 s (2,560 k-points) on 16 vCPUs (AMD EPYC)."]}}